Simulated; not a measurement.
{"formula": "CaMg9Ni3", "space_group": "C2/m", "property": "optical response and colour of a metal", "method": {"name": "r²SCAN", "program": "dft", "known_error": "In our tests on 21 metals, its reflectance near 633 nm missed the measured one by 4 percentage points in the median, but by 19 to 28 in copper, TiN and AuAl₂, and in an earlier test by 38 in VN."}, "notes": ["The spectrum is that of independent particles, without local fields or spin–orbit coupling. The free electrons' damping isn't calculated, but taken as 0.1 eV. The transitions between bands are smeared by 0.1 eV, and their lifetimes, which would smooth peaks and dips, are left out.", "A reflectance is a flat surface's at normal incidence, and the colour is that of its mirror reflection in daylight. They and ε are means over polarisations. The film is free-standing and has that mean ε, and the sunlight is AM1.5G. The sphere is far smaller than the wavelength, and a value for a range is a mean over photon energy. The dip is the lowest clear local minimum from 390 to 750 nm, and its place is only rough.", "The lowest plasmon is taken as the first energy at which ε₁ rises through zero with an ε₂ under 2, or under 5 if that zero is sharp. The strongest peak of energy loss can lie far higher. Over 8 eV ε₁ often grazes zero, so the plasmon can be many eV wide, and another zero could have counted. Its energy hasn't been tested against measurement."], "structure": {"cell": {"a": 5.439, "b": 13.902, "c": 7.06, "beta": 110.87}, "sites": [["Ca", "2a", 0, 0, 0], ["Mg", "2c", 0, 0, 0.5], ["Mg", "8j", 0.0855, 0.3858, 0.2158], ["Mg", "8j", 0.1521, 0.1796, 0.3207], ["Ni", "2d", 0, 0.5, 0.5], ["Ni", "4e", 0.25, 0.25, 0]], "relaxed_in": "r²SCAN", "starting_structure": "a calculated one from the Alexandria database"}, "values": {"unscreened_plasma_energy_of_free_electrons_eV": 4.46, "least_unscreened_plasma_energy_over_polarisations_eV": 4.0, "polarisation_of_plasmon_and_onset": "in the direction in which the crystal conducts best", "lowest_plasmon_eV": 11.44, "interband_onset_eV": null, "reflectance_percent": {"450 nm": 71, "550 nm": 70, "633 nm": 66, "650 nm": 65}, "permittivity_at_633_nm": {"ε1": -11, "ε2": 21}, "dip_in_reflectance": {"wavelength_nm": 690, "reflectance_percent": 65}, "interband_ε2": {"0.5 eV": 97, "0.75 eV": 55, "1 eV": 36, "1.25 eV": 23, "1.5 eV": 21, "2 eV": 21, "3 eV": 7.0, "5 eV": 2.6}, "plasmonic_quality_−ε1/ε2_at_633_nm": 0.51, "colour_CIELAB": {"L*": 87, "a*": -2, "b*": -2, "C*": 3}, "sunlight_absorbed_by_an_opaque_piece_percent": 28, "daylight_through_a_10_nm_film_percent": 21, "width_of_hyperbolic_range_eV": 0.0, "absorption_of_a_small_sphere_in_water_um2_per_um3": {"400 to 700 nm": 16, "700 to 1350 nm": 4.5}, "mean_interband_ε2_from_800_to_2500_nm": 41}, "ground_state": {"method": "r²SCAN", "program": "dft", "energy_above_hull_meV_per_atom": 66, "magnetic_order": "none"}, "notes_on_the_results": {"notes": ["The free electrons' plasma energy is 4.46 eV (5.1 nearly perpendicular to the ab plane, 4.3 along b and 4.0 at 6° from a). The plasmon is given for light polarised in the direction in which the crystal conducts best. With the transitions between bands, the lowest plasmon lies at 11.44 eV, where that polarisation's ε₁ rises through zero and ε₂, with the free electrons' part, is 0.45.", "For light polarised in the direction in which the crystal conducts best, the ε₂ of the transitions between bands is already over 1 at 0.3 eV, the lowest energy that is looked at, so no onset is given. A clear window, in which it stays under 1 just above the plasmon, is looked for only where the plasmon lies under 5 eV.", "At 633 nm, depending on the polarisation, the reflectance runs from 64 to 67%, a contrast of 3 points.", "The absorption of a small sphere of it in water has no strong, clear peak between 0.5 and 5 eV, but rises to 207 μm² per μm³ by 5 eV. The sphere's plasmon needs ε₁ near −3.5 and a small ε₂."]}, "run_times": {"this_property": ["r²SCAN single point with independent-particle optics (13 atoms, 288 k-points, 172 bands, k·p interpolation between the k-points): 72 s on 16 vCPUs (AMD EPYC)."]}}